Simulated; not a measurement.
{"formula": "BaSr2In2As4", "space_group": "C2/m", "property": "relaxed structure and formation energy", "method": {"name": "r²SCAN+rVV10", "program": "dft"}, "notes": ["A learned potential took the relaxation's first steps, and DFT finished it. No distortion of lower symmetry was looked for, except any that an order of spins or orbitals brings, so the crystal may be unstable against one.", "The hull is built from a list of measured and predicted phases of these elements, in the same method. Most of those were relaxed by a learned potential and then loosely by DFT, which in a few left the potential's cell as it was.", "A label such as As1 counts that element's sites, in the structure's order.", "The formation energy is relative to bcc Ba, fcc Sr (ferromagnetic in r²SCAN+rVV10, unlike the real metal; the moments lower that metal by about 8 meV per Sr atom), fcc In and grey As.", "Our list of phases has no other structure of this formula, so none was compared."], "caution": "Some of these results are doubtful; see the notes after them.", "values": {"formation_energy_eV_per_atom": -0.981, "energy_above_hull_meV_per_atom": 90, "cohesive_energy_eV_per_atom": 3.61, "band_gap_eV": 0.25, "gap_is_direct": false, "least_direct_gap_eV": 0.37, "density_g_per_cm3": 5.35, "volume_Å3_per_atom": 29.02, "magnetic_order": "none", "dimensions_of_bonding": 3, "is_polar": false, "nearest_neighbours_Å": {"In–As": 2.66, "Sr–As": 3.19, "Ba–As": 3.28}, "neighbours": {"Ba": "6 As (4 at 3.28 and 2 at 3.47 Å) [BaAs₆ octahedron, angles 83 to 97°]", "Sr": "7 As at 3.19 to 3.40 Å", "In": "4 As (1 at 2.66, 2 at 2.75 and 1 at 2.82 Å) and 2 In at 3.39 Å [InAs₄, with angles of 96, 104, 105 and 122°]", "As1": "3 In (2 at 2.75 and 1 at 2.82 Å), 3 Sr (1 at 3.35 and 2 at 3.40 Å) and 1 Ba at 3.47 Å", "As2": "1 In at 2.66 Å, 1 As at 2.94 Å, 4 Sr (2 at 3.19 and 2 at 3.39 Å) and 2 Ba at 3.28 Å"}, "shortest_distances_of_other_pairs_Å": {"Ba–In": 3.59, "Sr–In": 3.9, "Sr–Sr": 3.99}, "lowest_mixture_of_other_formulas": [{"formula": "Sr3In2As4", "space_group": "Pnnm", "share_of_atoms": 0.667, "formation_energy_eV_per_atom": -1.067, "structure_is_by_analogy": true}, {"formula": "Ba3In2As4", "space_group": "C2/c", "share_of_atoms": 0.333, "formation_energy_eV_per_atom": -1.081, "structure_is_by_analogy": true}], "energy_above_that_mixture_meV_per_atom": 90}, "structure": {"cell": {"a": 16.638, "b": 4.332, "c": 7.685, "beta": 109.43}, "sites": [["Ba", "2a", 0, 0, 0], ["Sr", "4i", 0.1253, 0, 0.545], ["In", "4i", 0.3298, 0, 0.011], ["As", "4i", 0.219, 0, 0.2204], ["As", "4i", 0.4734, 0, 0.2974]], "relaxed_in": "r²SCAN+rVV10", "before_relaxation": {"source": "a calculated one from the Alexandria database", "space_group": "C2/m", "cell": {"a": 16.776, "b": 4.416, "c": 7.712, "beta": 109.21}, "sites": [["Ba", "2a", 0, 0, 0], ["Sr", "4i", 0.1272, 0, 0.5494], ["In", "4i", 0.3303, 0, 0.0109], ["As", "4i", 0.2191, 0, 0.2224], ["As", "4i", 0.4764, 0, 0.3044]]}}, "notes_on_the_results": {"notes": ["With a gap as narrow as this crystal's, r²SCAN+rVV10 can put the wrong valley lowest, as it does in Ge.", "Through its 6 As, Ba shares faces with 2 Sr, edges with 2 Ba, 2 Sr and 4 In, and corners with 12 Sr and 2 In. Through its 7 As, Sr shares faces with 1 Ba and 3 Sr, edges with 1 Ba, 4 Sr and 3 In, and corners with 6 Ba and 7 In. Through its 4 As, In shares edges with 2 Ba, 3 Sr and 2 In, and corners with 1 Ba, 7 Sr and 2 In (In–As–In 104°).", "No moments survive from a start with parallel spins.", "The band gap is indirect, from a point near k = (1, 0.13, 0) to a point near k = (0.65, 0, 0.15). At their nearest, the two edges' k-points lie 0.25 Å⁻¹ apart. The least direct gap lies at the zone-boundary point k = (1, 0, 0). Here k is in the reciprocal axes of the conventional cell.", "In r²SCAN+rVV10, a gap as narrow as this crystal's is often half the real one, or less."], "on_the_method": {"known_error": "On compounds with a large volume per atom in our tests, it missed measured formation enthalpies by 0.06 eV per atom and volumes by 1.7% on average. Its competing phases and elements may have used any of our builds. Put on one zero, their energies agreed within 0.13 meV per atom in nine of ten, but about one magnetic run in fifty ended in another state."}}, "run_times": {"relaxation_and_ground_state": ["The learned potential PET-MAD, first guess at the structure, which DFT may not use (9 atoms): 19 s on 4 vCPUs (AMD EPYC).", "r²SCAN+rVV10 single point, 4 runs (9 atoms): from 10 s (48 k-points, light settings) to 18 s (160 k-points) on 4 vCPUs (AMD EPYC), summing to 56 s.", "r²SCAN+rVV10 relaxation (9 atoms, 80 k-points, 8 steps): 15 s on 16 vCPUs (AMD EPYC).", "r²SCAN+rVV10 single point with band energies, 3 runs (9 atoms, 96 k-points): from 5 s (bands at 31 k-points) to 15 s (bands at 156 k-points) on 16 vCPUs (AMD EPYC), summing to 28 s.", "Together these used 16 vCPU-minutes."]}}